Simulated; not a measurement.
{"material": "β-In₀.₂₅Ga₁.₇₅O₃/β-Al₁.₂₅In₀.₅Ga₀.₂₅O₃ on β-Al₁.₂₅In₀.₅Ga₀.₂₅O₃(001)", "family": "junctions of β-Ga₂O₃'s alloys", "design": {"substrate": "beta-Al1.25In0.5Ga0.25O3", "face": "001", "first": "beta-In0.25Ga1.75O3", "second": "beta-Al1.25In0.5Ga0.25O3"}, "junction": "β-In₀.₂₅Ga₁.₇₅O₃/β-Al₁.₂₅In₀.₅Ga₀.₂₅O₃ on β-Al₁.₂₅In₀.₅Ga₀.₂₅O₃(001)", "structure": "β-gallia", "substrate": "β-Al₁.₂₅In₀.₅Ga₀.₂₅O₃", "face": "(001)", "method": {"program": "dft", "version": "0.2.0 for most permittivities and relaxations of superlattices", "settings": "PAW at 520 eV. Each layer is relaxed in r²SCAN as a strained bulk crystal. Its band edges are those of a dielectric-dependent hybrid, which is PBE0 with its share of exact exchange set once to the inverse of the layer's electronic permittivity in r²SCAN. r²SCAN adds the shifts from a finer k-mesh and from spin–orbit coupling. The potentials at the atoms of an r²SCAN superlattice line up the two layers, whose middles are held while the interfaces relax, and the barriers are the mean of its two interfaces'."}, "check_against_measurements": {"summary": "The barrier for electrons was compared with 10 measured junctions of β-(Al,Ga)₂O₃ on β-Ga₂O₃ (Bhuiyan et al., 2020, 2021 and 2023; Wakabayashi et al., 2018), each a valence offset from photoemission plus measured gaps, with up to 52% Al, which was rounded to eighths. Its mean error was 0.07 eV in a value and 0.12 eV in a change between two junctions, but nine of the ten come from one laboratory and are uncertain by 0.15 to 0.2 eV, and four are on (100), which isn't offered here since its calculated value depends by up to 0.2 eV on where the alloy's cell is cut. The barrier for holes, on which the type of alignment rests, failed its check, and the face's effect, alloys with In or more Al, other substrates and the gaps are unchecked.", "properties": {"barrier for electrons": {"bar": "met", "least_change_taken_as_resolved": "0.2 eV"}}, "failed": {"barrier for holes": "an error in a change of 0.133 eV, against a bar of 0.06 and 0.125 for predicting no change"}}, "warnings": "An alloy is one small ordered cell, the interfaces are undoped, and the atoms don't vibrate. Whether a layer could be grown, or would relax its strain, separate or take another structure, is untested.", "definitions": "The barrier for electrons is the second layer's conduction edge less the first's, and that for holes is the first's valence edge less the second's. Of the four methods, the last is the result, and the only one that the check against measurements speaks of. The substrate only sets the lattice in the plane. Strain is positive under tension, against a lattice that in an alloy is interpolated linearly between calculated ones.", "barriers_from_the_first_layer_into_the_second_eV": {"r²SCAN": {"electrons": 0.517, "holes": -0.103}, "HSE06": {"electrons": 0.43, "holes": -0.074}, "dielectric-dependent hybrid": {"electrons": 0.562, "holes": 0.191}, "that hybrid with spin–orbit coupling": {"electrons": 0.563, "holes": 0.191}}, "calculated_alignment": "straddling (type I)", "layers": [{"material": "β-In₀.₂₅Ga₁.₇₅O₃", "is_an_ordered_model_of_an_alloy": true, "strains_along_the_cell_vectors_in_the_plane_percent": [-0.78, -1.1], "principal_strains_in_the_plane_percent": [-1.1, -0.78], "strain_along_the_growth_percent": 0.76, "mean_bonds_A": {"In–O": 2.136, "Ga–O": 2.003, "Ga–O in tetrahedra": 1.843}, "electronic_permittivity_r2scan": 3.8, "share_of_exact_exchange": 0.263, "orbitals_of_the_edges_r2scan": {"valence": {"O 2p": 0.981, "Ga 4p": 0.006, "Ga 3d": 0.006}, "conduction": {"O 2s": 0.31, "O 2p": 0.015, "In 5s": 0.108, "Ga 4s": 0.552, "Ga 4p": 0.014}}, "gap_eV": {"r²SCAN": 2.849, "HSE06": 3.98, "dielectric-dependent hybrid": 4.826, "that hybrid with spin–orbit coupling": 4.827}, "structure_before_relaxing_A": {"symbols": ["O", "O", "O", "O", "O", "O", "O", "O", "O", "O", "O", "O", "In", "Ga", "Ga", "Ga", "Ga", "Ga", "Ga", "Ga"], "cell": [[12.339, 0.0, 0.0], [0.0, 3.052, 0.0], [-1.358395, 0.0, 5.735681]], "positions": [[1.886512, 0.0, 0.630925], [8.056012, 1.526, 0.630925], [5.771037, 0.0, 1.47407], [11.940537, 1.526, 1.47407], [9.610735, 0.0, 2.506493], [3.441235, 1.526, 2.506493], [1.369871, 0.0, 3.229188], [7.539371, 1.526, 3.229188], [5.209569, 0.0, 4.261611], [-0.959931, 1.526, 4.261611], [9.094094, 0.0, 5.104756], [2.924594, 1.526, 5.104756], [7.717204, 0.0, 1.801004], [1.547704, 1.526, 1.801004], [3.263401, 0.0, 3.934677], [9.432901, 1.526, 3.934677], [10.950019, 0.0, 1.175815], [4.780519, 1.526, 1.175815], [0.030586, 0.0, 4.559866], [6.200086, 1.526, 4.559866]]}, "structure_after_relaxing_A": {"symbols": ["O", "O", "O", "O", "O", "O", "O", "O", "O", "O", "O", "O", "In", "Ga", "Ga", "Ga", "Ga", "Ga", "Ga", "Ga"], "cell": [[12.339, 0.0, 0.0], [0.0, 3.052, 0.0], [-1.347191, 0.0, 5.746724]], "positions": [[1.909107, 0.0, 0.648024], [8.12074, 1.526, 0.483852], [5.603355, -0.0, 1.375121], [11.977508, 1.526, 1.492371], [9.733601, 0.0, 2.603197], [3.395176, 1.526, 2.494683], [1.362018, 0.0, 3.228595], [7.586345, 1.526, 3.361609], [5.169723, 0.0, 4.209916], [-0.888041, 1.526, 4.33117], [9.21796, 0.0, 5.177229], [2.887009, 1.526, 5.045679], [7.679693, -0.0, 1.825904], [1.521152, 1.526, 1.821787], [3.248639, 0.0, 3.88786], [9.538568, 1.526, 4.024427], [10.993226, 0.0, 1.222178], [4.621382, 1.526, 1.090942], [0.09228, 0.0, 4.608294], [6.14865, 1.526, 4.534401]]}}, {"material": "β-Al₁.₂₅In₀.₅Ga₀.₂₅O₃", "is_an_ordered_model_of_an_alloy": true, "strains_along_the_cell_vectors_in_the_plane_percent": [0.0, 0.0], "principal_strains_in_the_plane_percent": [-0.0, 0.0], "strain_along_the_growth_percent": 0.57, "mean_bonds_A": {"In–O": 2.14, "Al–O": 1.974, "Al–O in tetrahedra": 1.784, "Ga–O in tetrahedra": 1.825}, "electronic_permittivity_r2scan": 3.33, "share_of_exact_exchange": 0.301, "orbitals_of_the_edges_r2scan": {"valence": {"O 2p": 0.969, "Al 3p": 0.019}, "conduction": {"O 2s": 0.271, "O 2p": 0.115, "In 5s": 0.273, "In 5p": 0.021, "Al 3s": 0.17, "Al 3p": 0.009, "Ga 4s": 0.14}}, "gap_eV": {"r²SCAN": 3.263, "HSE06": 4.335, "dielectric-dependent hybrid": 5.579, "that hybrid with spin–orbit coupling": 5.581}, "structure_before_relaxing_A": {"symbols": ["O", "O", "O", "O", "O", "O", "O", "O", "O", "O", "O", "O", "In", "Al", "In", "Al", "Al", "Al", "Al", "Ga"], "cell": [[12.339, 0.0, 0.0], [0.0, 3.052, 0.0], [-1.302535, 0.0, 5.647745]], "positions": [[1.892656, 0.0, 0.621252], [8.062156, 1.526, 0.621252], [5.785393, 0.0, 1.45147], [11.954893, 1.526, 1.45147], [9.635145, 0.0, 2.468064], [3.465645, 1.526, 2.468064], [1.40132, 0.0, 3.17968], [7.57082, 1.526, 3.17968], [5.251073, 0.0, 4.196274], [-0.918427, 1.526, 4.196274], [9.143809, 0.0, 5.026493], [2.974309, 1.526, 5.026493], [7.734744, 0.0, 1.773392], [1.565244, 1.526, 1.773392], [3.301721, 0.0, 3.874353], [9.471221, 1.526, 3.874353], [10.96147, 0.0, 1.157788], [4.79197, 1.526, 1.157788], [0.074995, 0.0, 4.489957], [6.244495, 1.526, 4.489957]]}, "structure_after_relaxing_A": {"symbols": ["O", "O", "O", "O", "O", "O", "O", "O", "O", "O", "O", "O", "In", "Al", "In", "Al", "Al", "Al", "Al", "Ga"], "cell": [[12.339, 0.0, 0.0], [0.0, 3.052, 0.0], [-1.257452, 0.0, 5.680108]], "positions": [[1.682344, 0.0, 0.546495], [8.178203, 1.526, 0.579709], [5.603687, 0.0, 1.433982], [11.922593, 1.526, 1.427704], [9.861002, 0.0, 2.579857], [3.318072, 1.526, 2.239357], [1.226405, 0.0, 3.100037], [7.797437, 1.526, 3.419988], [5.401634, 0.0, 4.196953], [-0.82946, 1.526, 4.246765], [9.408895, 0.0, 5.124836], [2.960213, 1.526, 5.162969], [7.758083, 0.0, 1.904318], [1.420105, 1.526, 1.667965], [3.27981, 0.0, 3.797756], [9.679721, 1.526, 3.995256], [11.041863, 0.0, 1.195815], [4.717259, 1.526, 1.137311], [0.037813, 0.0, 4.479862], [6.349803, 1.526, 4.564146]]}}], "superlattice": {"thicknesses_A": {"β-Al₁.₂₅In₀.₅Ga₀.₂₅O₃": 14.2, "β-In₀.₂₅Ga₁.₇₅O₃": 14.4}, "atoms_held": [1, 4, 7, 10, 13, 16, 19, 21, 23, 25, 26, 28, 31, 34, 37, 39, 41, 44, 46, 48, 51, 53, 54, 56, 58, 60, 63, 66, 69, 72, 75, 78, 80, 82, 85, 88, 91, 93, 95, 98], "structure_before_relaxing_A": {"symbols": ["O", "O", "O", "O", "O", "O", "O", "O", "O", "O", "O", "O", "O", "O", "O", "O", "O", "O", "O", "O", "O", "O", "O", "O", "O", "O", "O", "O", "O", "O", "In", "In", "In", "Al", "Al", "Al", "In", "In", "Al", "Al", "Al", "Al", "Al", "Al", "Al", "Al", "Al", "Al", "Ga", "Ga", "O", "O", "O", "O", "O", "O", "O", "O", "O", "O", "O", "O", "O", "O", "O", "O", "O", "O", "O", "O", "O", "O", "O", "O", "O", "O", "O", "O", "O", "O", "In", "In", "Ga", "Ga", "Ga", "Ga", "Ga", "Ga", "Ga", "Ga", "Ga", "Ga", "Ga", "Ga", "Ga", "Ga", "Ga", "Ga", "Ga", "Ga"], "cell": [[12.339, 0.0, 0.0], [0.0, 3.052, 0.0], [5.827392, 0.0, 28.56708]], "positions": [[1.682344, 0.0, 0.546495], [12.763892, 0.0, 6.226603], [11.50644, 0.0, 11.906711], [8.178203, 1.526, 0.579709], [6.920751, 1.526, 6.259817], [5.663299, 1.526, 11.939925], [5.603687, 0.0, 1.433982], [4.346235, 0.0, 7.11409], [3.088783, 0.0, 12.794198], [11.922593, 1.526, 1.427704], [10.665141, 1.526, 7.107812], [9.407689, 1.526, 12.78792], [9.861002, 0.0, 2.579857], [8.60355, 0.0, 8.259965], [7.346098, 0.0, 13.940073], [3.318072, 1.526, 2.239357], [2.06062, 1.526, 7.919465], [13.142168, 1.526, 13.599573], [1.226405, 0.0, 3.100037], [12.307953, 0.0, 8.780145], [7.797437, 1.526, 3.419988], [6.539985, 1.526, 9.100096], [5.401634, 0.0, 4.196953], [4.144182, 0.0, 9.877061], [11.50954, 1.526, 4.246765], [10.252088, 1.526, 9.926873], [9.408895, 0.0, 5.124836], [8.151443, 0.0, 10.804944], [2.960213, 1.526, 5.162969], [14.041761, 1.526, 10.843077], [7.758083, 0.0, 1.904318], [6.500631, 0.0, 7.584426], [5.243179, 0.0, 13.264534], [1.420105, 1.526, 1.667965], [12.501653, 1.526, 7.348073], [11.244201, 1.526, 13.028181], [3.27981, 0.0, 3.797756], [2.022358, 0.0, 9.477864], [9.679721, 1.526, 3.995256], [8.422269, 1.526, 9.675364], [11.041863, 0.0, 1.195815], [9.784411, 0.0, 6.875923], [8.526959, 0.0, 12.556031], [4.717259, 1.526, 1.137311], [3.459807, 1.526, 6.817419], [14.541355, 1.526, 12.497527], [12.376813, 0.0, 4.479862], [11.119361, 0.0, 10.15997], [6.349803, 1.526, 4.564146], [5.092351, 1.526, 10.244254], [10.430881, 0.0, 17.721656], [9.08369, 0.0, 23.46838], [4.303514, 1.526, 17.557484], [15.295323, 1.526, 23.304208], [14.125129, 0.0, 18.448753], [12.777938, 0.0, 24.195477], [8.160282, 1.526, 18.566003], [6.813091, 1.526, 24.312727], [5.916375, 0.0, 19.676829], [16.908184, 0.0, 25.423553], [11.91695, 1.526, 19.568315], [10.569759, 1.526, 25.315039], [11.230983, 0.0, 14.555503], [9.883792, 0.0, 20.302227], [8.536601, 0.0, 26.048951], [5.11631, 1.526, 14.688517], [16.108119, 1.526, 20.435241], [14.760928, 1.526, 26.181965], [15.038688, 0.0, 15.536824], [13.691497, 0.0, 21.283548], [12.344306, 0.0, 27.030272], [8.980924, 1.526, 15.658078], [7.633733, 1.526, 21.404802], [6.286542, 1.526, 27.151526], [6.747925, 0.0, 16.504137], [5.400734, 0.0, 22.250861], [16.392543, 0.0, 27.997585], [12.755974, 1.526, 16.372587], [11.408783, 1.526, 22.119311], [10.061592, 1.526, 27.866035], [3.862467, 0.0, 18.899536], [14.854276, 0.0, 24.64626], [10.042926, 1.526, 18.895419], [8.695735, 1.526, 24.642143], [13.117604, 0.0, 15.214768], [11.770413, 0.0, 20.961492], [10.423222, 0.0, 26.708216], [7.068533, 1.526, 15.351335], [5.721342, 1.526, 21.098059], [16.713151, 1.526, 26.844783], [7.176, 0.0, 18.29581], [5.828809, 0.0, 24.042534], [13.143156, 1.526, 18.164574], [11.795965, 1.526, 23.911298], [9.961245, 0.0, 15.935202], [8.614054, 0.0, 21.681926], [7.266863, 0.0, 27.42865], [3.678615, 1.526, 15.861309], [14.670424, 1.526, 21.608033], [13.323233, 1.526, 27.354757]]}, "structure_after_relaxing_A": {"symbols": ["O", "O", "O", "O", "O", "O", "O", "O", "O", "O", "O", "O", "O", "O", "O", "O", "O", "O", "O", "O", "O", "O", "O", "O", "O", "O", "O", "O", "O", "O", "In", "In", "In", "Al", "Al", "Al", "In", "In", "Al", "Al", "Al", "Al", "Al", "Al", "Al", "Al", "Al", "Al", "Ga", "Ga", "O", "O", "O", "O", "O", "O", "O", "O", "O", "O", "O", "O", "O", "O", "O", "O", "O", "O", "O", "O", "O", "O", "O", "O", "O", "O", "O", "O", "O", "O", "In", "In", "Ga", "Ga", "Ga", "Ga", "Ga", "Ga", "Ga", "Ga", "Ga", "Ga", "Ga", "Ga", "Ga", "Ga", "Ga", "Ga", "Ga", "Ga"], "cell": [[12.339, 0.0, 0.0], [0.0, 3.052, 0.0], [5.827392, 0.0, 28.56708]], "positions": [[1.744706, -0.0, 0.6407], [12.763892, 0.0, 6.226603], [11.538541, -0.0, 11.919811], [8.066029, 1.526, 0.487921], [6.920751, 1.526, 6.259817], [5.669459, 1.526, 11.93344], [5.561144, 0.0, 1.38442], [4.346235, 0.0, 7.11409], [3.056609, 0.0, 12.764232], [11.943865, 1.526, 1.426896], [10.665141, 1.526, 7.107812], [9.439619, 1.526, 12.840621], [9.841531, -0.0, 2.562733], [8.60355, 0.0, 8.259965], [7.304842, -0.0, 13.905652], [3.335741, 1.526, 2.23595], [2.06062, 1.526, 7.919465], [13.16931, 1.526, 13.714935], [1.238133, 0.0, 3.121969], [12.307953, 0.0, 8.780145], [7.783267, 1.526, 3.385364], [6.539985, 1.526, 9.100096], [5.410922, 0.0, 4.19483], [4.144182, 0.0, 9.877061], [11.503642, 1.526, 4.229817], [10.252088, 1.526, 9.926873], [9.408895, 0.0, 5.124836], [8.171999, -0.0, 10.817139], [2.960213, 1.526, 5.162969], [14.011721, 1.526, 10.850083], [7.733087, -0.0, 1.841806], [6.500631, 0.0, 7.584426], [5.180946, -0.0, 13.240706], [1.437964, 1.526, 1.733537], [12.501653, 1.526, 7.348073], [11.304568, 1.526, 13.060523], [3.311279, -0.0, 3.796307], [2.022358, 0.0, 9.477864], [9.659449, 1.526, 3.987042], [8.422269, 1.526, 9.675364], [11.051369, 0.0, 1.221154], [9.784411, 0.0, 6.875923], [8.550659, -0.0, 12.567367], [4.692907, 1.526, 1.056051], [3.459807, 1.526, 6.817419], [14.501044, 1.526, 12.520984], [12.376813, 0.0, 4.479862], [11.127697, -0.0, 10.169345], [6.349803, 1.526, 4.564146], [5.089591, 1.526, 10.245245], [10.444323, -0.0, 17.716786], [9.08369, 0.0, 23.46838], [4.276628, 1.526, 17.553448], [15.295323, 1.526, 23.304208], [14.125129, 0.0, 18.448753], [12.781888, -0.0, 24.197882], [8.160282, 1.526, 18.566003], [6.82076, 1.526, 24.304493], [5.916375, 0.0, 19.676829], [16.900133, 0.0, 25.42607], [11.91695, 1.526, 19.568315], [10.567341, 1.526, 25.319355], [11.187498, 0.0, 14.460349], [9.883792, 0.0, 20.302227], [8.544843, -0.0, 26.07025], [5.093239, 1.526, 14.739745], [16.108119, 1.526, 20.435241], [14.766586, 1.526, 26.200739], [14.979028, -0.0, 15.519685], [13.691497, 0.0, 21.283548], [12.343809, 0.0, 27.014667], [9.006085, 1.526, 15.677387], [7.633733, 1.526, 21.404802], [6.266944, 1.526, 27.090393], [6.768947, -0.0, 16.491254], [5.400734, 0.0, 22.250861], [16.420899, 0.0, 28.063446], [12.718388, 1.526, 16.334812], [11.408783, 1.526, 22.119311], [10.127646, 1.526, 27.911752], [3.862467, 0.0, 18.899536], [14.863823, -0.0, 24.649044], [10.042926, 1.526, 18.895419], [8.700416, 1.526, 24.641282], [13.045134, 0.0, 15.14596], [11.770413, 0.0, 20.961492], [10.420272, -0.0, 26.722519], [7.110366, 1.526, 15.335646], [5.721342, 1.526, 21.098059], [16.69371, 1.526, 26.880845], [7.179022, -0.0, 18.286876], [5.828809, 0.0, 24.042534], [13.131935, 1.526, 18.139518], [11.795965, 1.526, 23.911298], [9.990347, -0.0, 15.917997], [8.614054, 0.0, 21.681926], [7.225144, 0.0, 27.403365], [3.620847, 1.526, 15.8746], [14.670424, 1.526, 21.608033], [13.310279, 1.526, 27.34381]]}}, "run_times": ["r²SCAN relaxation of a strained layer in the DFT code, 2 runs (20 atoms): 30 to 34 s each on 16 vCPUs (AMD EPYC).", "r²SCAN bands and permittivity of a strained layer in the DFT code, 2 runs (20 atoms): 92 to 163 s each on 16 vCPUs (AMD EPYC, Intel Xeon).", "r²SCAN, HSE06, dielectric-dependent hybrid and spin–orbit levels of a strained layer in the DFT code, 2 runs (20 atoms): 152 to 153 s each on 16 vCPUs (Intel Xeon).", "r²SCAN relaxation of the superlattice (100 atoms): 68 s on 16 vCPUs (AMD EPYC)."]}